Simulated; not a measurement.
{"formula": "MnPd9Al2", "space_group": "P4/mmm", "property": "relaxed structure and formation energy", "method": {"name": "r²SCAN", "program": "dft", "known_error": "On magnetic metals in our tests, it missed measured formation enthalpies by 0.08 eV per atom and volumes by 2% on average. Its competing phases and elements may have used any of our builds. Put on one zero, their energies agreed within 0.13 meV per atom in nine of ten, but about one magnetic run in fifty ended in another state."}, "notes": ["A learned potential took the relaxation's first steps, and DFT finished it. No distortion of lower symmetry was looked for, except any that an order of spins or orbitals brings, so the crystal may be unstable against one.", "The hull is built from a list of measured and predicted phases of these elements, in the same method. Most of those were relaxed by a learned potential and then loosely by DFT, which in a few left the potential's cell as it was.", "In our tests the cohesive energies of 22 transition metals missed by 0.4 eV per atom on average, and a compound carries its elements' errors in proportion.", "The states at the Fermi level are averaged over about 0.1 eV.", "A label such as Pd1 counts that element's sites, in the structure's order.", "The formation energy is relative to antiferromagnetic δ-Mn (lower in r²SCAN than its usual form), fcc Pd (ferromagnetic in r²SCAN, unlike the real metal; the moments lower that metal by about 10 meV per Pd atom) and fcc Al.", "Our list of phases has no other structure of this formula, so none was compared.", "r²SCAN can give a metal moments that are too large, or that the real one lacks, and can choose the wrong order."], "caution": "Some of these results are doubtful; see the notes after them.", "structure": {"cell": {"a": 3.897, "c": 11.545}, "sites": [["Mn", "1a", 0, 0, 0], ["Pd", "1c", 0.5, 0.5, 0], ["Pd", "2e", 0, 0.5, 0.5], ["Pd", "2h", 0.5, 0.5, 0.3343], ["Pd", "4i", 0, 0.5, 0.1699], ["Al", "2g", 0, 0, 0.3346]], "relaxed_in": "r²SCAN", "before_relaxation": {"source": "a calculated one, made by putting other elements into a structure from the Materials Project or the Crystallography Open Database and relaxing it with the learned potential PET-OMat", "space_group": "P4/mmm", "cell": {"a": 3.915, "c": 11.676}, "sites": [["Mn", "1a", 0, 0, 0], ["Pd", "1c", 0.5, 0.5, 0], ["Pd", "2e", 0, 0.5, 0.5], ["Pd", "2h", 0.5, 0.5, 0.3338], ["Pd", "4i", 0, 0.5, 0.1684], ["Al", "2g", 0, 0, 0.3345]]}}, "values": {"formation_energy_eV_per_atom": -0.522, "energy_above_hull_meV_per_atom": 34, "cohesive_energy_eV_per_atom": 4.46, "band_gap_eV": 0.0, "states_at_fermi_level_per_eV_per_atom": 0.78, "unenhanced_sommerfeld_coefficient_mJ_per_K2_per_mol_of_atoms": 1.84, "density_g_per_cm3": 10.11, "volume_Å3_per_atom": 14.61, "magnetic_order": "ferromagnetic", "kind_of_order_is_decided_in_this_method": false, "net_moment_μB_per_formula_unit": 4.4, "dimensions_of_bonding": 3, "is_polar": false, "nearest_neighbours_Å": {"Pd–Al": 2.72, "Pd–Pd": 2.72, "Mn–Pd": 2.76}, "neighbours": {"Mn": "12 Pd (4 at 2.76 and 8 at 2.77 Å) [cuboctahedron]", "Pd1": "4 Mn at 2.76 Å and 8 Pd at 2.77 Å [cuboctahedron]", "Pd2": "4 Al at 2.73 Å and 8 Pd (4 at 2.73 and 4 at 2.76 Å) [cuboctahedron]", "Pd3": "8 Pd (4 at 2.72 and 4 at 2.73 Å) and 4 Al at 2.76 Å [cuboctahedron]", "Pd4": "8 Pd (2 at 2.72, 4 at 2.76 and 2 at 2.77 Å), 2 Al at 2.72 Å and 2 Mn at 2.77 Å [cuboctahedron]", "Al": "12 Pd (4 at 2.72, 4 at 2.73 and 4 at 2.76 Å) [cuboctahedron]"}, "shortest_distances_of_other_pairs_Å": {"Al–Al": 3.82, "Mn–Al": 3.86, "Mn–Mn": 3.9}, "lowest_mixture_of_other_formulas": [{"formula": "Pd13Al5", "space_group": "C2/m", "share_of_atoms": 0.5, "formation_energy_eV_per_atom": -0.714, "structure_is_by_analogy": true}, {"formula": "MnPd3", "space_group": "I4/mmm", "share_of_atoms": 0.333, "formation_energy_eV_per_atom": -0.364, "structure_is_from": "the Materials Project"}, {"formula": "Pd5Al", "space_group": "Pnma", "share_of_atoms": 0.167, "formation_energy_eV_per_atom": -0.463, "structure_is_from": "the Materials Project"}], "energy_above_that_mixture_meV_per_atom": 34}, "notes_on_the_results": {"notes": ["The relaxed crystal is itself among the listed phases, one from Alexandria.", "The magnetic order is undecided, since the lowest states are too close to rank with confidence."]}, "run_times": {"relaxation_and_ground_state": ["The learned potential PET-OMat, first guess at the structure, which DFT may not use (12 atoms): 7 s on 4 vCPUs (AMD EPYC).", "r²SCAN single point, 2 runs (12 atoms, spin-polarised): 16 s (50 k-points) and 29 s (256 k-points, light settings) on 4 vCPUs (AMD EPYC).", "r²SCAN single point, 9 runs (spin-polarised): from 12 s (12 atoms, 486 k-points) to 63 s (48 atoms, 64 k-points, light settings) on 16 vCPUs, summing to 3.5 min.", "r²SCAN relaxation, 3 runs (12 atoms, spin-polarised): from 15 s (200 k-points, 6 steps) to 27 s (648 k-points, 4 steps) on 16 vCPUs (AMD EPYC), summing to 64 s.", "r²SCAN single point with band energies (12 atoms, 648 k-points, bands at 126 k-points, spin-polarised): 21 s on 16 vCPUs (AMD EPYC).", "Together these used 82 vCPU-minutes."]}}